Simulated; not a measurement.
{"formula": "Tl2SiS3", "space_group": "P-1", "property": "point defect", "of": {"defect": "F on S's site", "site": ["S", "2i", 0.2996, 0.7474, 0.5977]}, "method": {"name": "HSE06 supercell at one k-point, with the atoms held where r²SCAN+rVV10 left them after a search in PBEsol, and corrected for its size", "program": "VASP 6.6.1, with our DFT code for the band gap and the permittivities, and pydefect 0.10.1 for the correction"}, "notes": ["Charges from +1 to −1 were calculated, in a supercell of 48 atoms whose images lie 10.7 Å apart. There, at one mean-value k-point, away from Γ, VASP relaxed 13 defect structures with PBEsol, and then, with r²SCAN+rVV10, the best at each charge that the defect held. A relaxation stops, often at its first step in the second functional, once it is predicted to gain under 4 meV more in the first or 8 meV in the second, and that gain is counted. One that runs out of steps may have up to 50 meV left. The size correction (after Kumagai and Oba) uses a static permittivity of 12 to 22 by axis. Of three sites it is on the one that is lowest at a charge of +1, by 0.04 and 0.81 eV in PBEsol. Its other charges were started only there, and on another site its levels may differ.", "Only the nearest neighbours are listed, so longer bonds may be left out.", "In such a compound of Tl, HSE06's gap may be too wide as well as too narrow, and the levels' depths err with it.", "The remaining notes are on the crystal's structure and ground state.", "The gap in r²SCAN+rVV10 is typically 20 to 30% too narrow, by our tests.", "With spin–orbit coupling a gap in r²SCAN+rVV10 is usually too narrow, so it needn't be nearer the real one than the gap without."], "caution": "The crystal's structure or ground state is in some doubt; see the notes after the results.", "structure": {"cell": {"a": 6.549, "b": 6.681, "c": 8.328, "alpha": 68.2, "beta": 90.86, "gamma": 68.52}, "sites": [["Tl", "2i", 0.0592, 0.1115, 0.1713], ["Tl", "2i", 0.3112, 0.2574, 0.6098], ["Si", "2i", 0.4538, 0.4318, 0.1789], ["S", "2i", 0.1277, 0.5076, 0.2269], ["S", "2i", 0.2996, 0.7474, 0.5977], ["S", "2i", 0.479, 0.7511, 0.9962]], "relaxed_in": "r²SCAN+rVV10", "starting_structure": "a calculated one from the Materials Project"}, "values": {"host_band_gap_eV": 2.64, "stable_charges": [1, -1], "transition_levels": [{"charges": "+1/-1", "above_valence_band_eV": 2.28, "below_conduction_band_eV": 0.36}]}, "ground_state": {"method": "r²SCAN+rVV10", "program": "our DFT code", "energy_above_hull_meV_per_atom": 0, "magnetic_order": "none"}, "notes_on_the_results": {"notes": ["VASP then ran HSE06 on three of the defect's structures and on the perfect cell, with the atoms held. Those are the states that were stable in r²SCAN or might become so, and the hybrid hasn't tested any other charge. The valence-band top is the perfect cell's highest level, moved by r²SCAN's step from its k-point to the true top, and the gap of 2.6 eV is HSE06's by our DFT code. These values leave out spin–orbit coupling, which narrows the ground state's gap by 0.13 eV.", "As the Fermi level rises through the gap, the defect's charge goes from +1 to −1. (+1/−1) lies 2.28 eV above the valence-band top and 0.36 eV below the conduction-band bottom. It takes more than one electron at once (negative U), and there the charge 0 lies 0.33 eV higher by a hydrogen-like estimate.", "Counting from the valence-band top, the study from r²SCAN+rVV10's energies, in the same gap, has (+1/−1) at 2.15 eV.", "At a charge of +1, it has 1 Si at 1.63 Å, where S had 1 Si at 2.08 Å, and lies 0.6 Å off the site. At a charge of −1, it has 1 Si at 1.71 Å, where S had 1 Si at 2.08 Å, and lies 1.1 Å off the site.", "The remaining notes are on the crystal's structure and ground state.", "Learned potentials relaxed some other structures of this formula and put them higher, and DFT didn't calculate them, so one may still be lower."], "on_the_method": {"known_error": "Twenty donors' levels were 0.13 eV from measured ones on average, but the eight deeper than 0.1 eV were 0.3 off and the worst 1.2."}}, "run_times": {"this_property": ["Our DFT code, r²SCAN single point (12 atoms, 36 k-points): 9 s on 4 vCPUs (AMD EPYC).", "Our DFT code, r²SCAN single point (12 atoms, 120 k-points): 8 s on 16 vCPUs (AMD EPYC).", "Our DFT code, r²SCAN single point with band energies, 2 runs (12 atoms, 36 k-points): 6 s (bands at 53 k-points) and 10 s (bands at 102 k-points) on 16 vCPUs (AMD EPYC).", "Our DFT code, r²SCAN single point with band energies, 2 runs (12 atoms, 36 k-points): 12 s (bands at 15 k-points) and 16 s (bands at 30 k-points) on 4 vCPUs (AMD EPYC).", "Our DFT code, HSE06 single point with band energies (12 atoms, 36 k-points, bands at 4 k-points): 2.4 min on 16 vCPUs (AMD EPYC).", "Our DFT code, r²SCAN single point with band energies (12 atoms, 60 k-points, bands at 4 k-points): 11 s on 4 vCPUs (AMD EPYC).", "Our DFT code, r²SCAN DFPT Γ-point phonons, permittivity and Born charges with their ground state (12 atoms, 48 k-points, further k-points of its own for the field's response): 44 s on 16 vCPUs (AMD EPYC).", "Our DFT code, r²SCAN DFPT Γ-point phonons with their ground state (12 atoms, 210 k-points): 83 s on 16 vCPUs (AMD EPYC).", "pydefect, finite-size charge corrections, 14 runs: 2 to 3 s each on 4 vCPUs (AMD EPYC), summing to 35 s.", "Its runs, timed or not, include those on the perfect crystal, and the semilocal search for the defect's structures."]}}